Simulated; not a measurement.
{"material": "amorphous SiO₂/largely crystalline HfO₂ with an oxide layer of 50% Sn and 50% Ti, at 10.9×10¹⁴ cations/cm²", "family": "thinner and thicker dipole layers between amorphous silica and largely crystalline hafnia", "design": {"dopant": "Ti", "codopant": "Sn", "share": 50, "cations": 12}, "added_cations_1e14_per_cm2": {"Sn": 5.44, "Ti": 5.44}, "method": "Learned potentials made this structure. NEP89 quenched the two films, and PET-MAD relaxed them, and then, with every mass set to 25 u, melted the middle of the stack at 5000 K, held it at 3200 K for 4.5 ps, cooled it to 1400 K in 9 ps and then to 100 K, and relaxed it. r²SCAN at 500 eV (PAW, Γ point, dipole correction) then relaxed it for up to 12 steps, towards 0.12 eV/Å. Atoms tagged 0 stayed where the potentials put them, and those tagged 2 moved as one body. The undoped stacks' and crystalline oxides' values were calculated beforehand in the DFT code, with the same PAW files. A threshold shift is the vacuum step of a blank, which is the same stack with a layer of HfO₂, less this stack's. The blank's layer has as many cations as this one. What HSE06 adds to the blank is taken from a blank with eight. No cell was tested for whether bonds still join the silica to the hafnia.", "check_against_measurements": "At this dose the method failed its check. With La, Al and Y, mean shifts from the blank were 0.37 V off, where predicting no shift gives 0.29, though the three came out in the measured order. From the stack with no layer, which wasn't the check's zero, they were 0.20 V off. The measured values were interpolated or scaled from other doses, and the other elements and quantities are unchecked at this one. No measured shift was compared for Sn. Measured with Ti alone, in other stacks: about +0.25 V for 1 nm of its oxide (Maeng et al., Applied Physics Letters 96, 082905, 2010).", "limits": "There is no silicon channel, gate metal or fixed charge, and the layer was put at the interface by hand. The potentials have no explicit long-range electrostatics. PET-MAD's energies favour large dipoles more than r²SCAN's do, so it probably exaggerates differences between layers. The slab's free faces can set its gap. The melt's height is fixed by an assumed volume for each oxide, which the added thickness mostly repeats.", "note": "This is one small glass. Its step scatters from glass to glass by 0.6 to 1.2 V, depending on the layer, so only the mean of many is a prediction. A state's shares are as the DFT code divides it among the atoms, and another division would give other shares.", "zero_of_the_shifts": "The blank only adds HfO₂ to HfO₂, which should shift nothing, yet its vacuum step lies 0.41 ± 0.05 V from that of the stack with no layer, for an unknown cause. So the zero of these shifts is unsure by about that much, and those from the blank were mostly more negative than the measured ones. This layer's mean shift is negative from the blank and positive from the stack with no layer, so the calculation doesn't show which way it moves a threshold.", "threshold_shift_of_all_cells_V": {"mean": -0.137, "standard_error": 0.065, "cells": 120, "mean_from_the_stack_with_no_layer": 0.294}, "r2SCAN": {"vacuum_step_hafnia_less_silica_eV": -1.981, "slab_gap_eV": 2.678, "highest_filled_state_shares": {"Si": 0.01, "O": 0.95, "Hf": 0.01, "Ti": 0.01, "Sn": 0.01}, "lowest_empty_state_shares": {"Si": 0.0, "O": 0.35, "Hf": 0.03, "Ti": 0.46, "Sn": 0.15}, "threshold_shift_V": 0.528, "largest_force_left_eV_per_angstrom": 0.227, "dopants": {"Sn": {"effective_coordination_number": 5.2, "oxygen_bond_angstrom": 2.049, "share_of_its_oxygens_on_Si": 0.23, "share_of_its_oxygens_on_Hf": 0.54}, "Ti": {"effective_coordination_number": 4.35, "oxygen_bond_angstrom": 1.879, "share_of_its_oxygens_on_Si": 0.43, "share_of_its_oxygens_on_Hf": 0.35}}, "Si_O_Si_bridges": 40, "oxygens_on_one_Si": 16, "O_O_bonds": 0}, "structure_from_the_learned_potentials": {"cell_angstrom": [10.5, 10.5, 31.0], "elements": "Si O O O O Si O Si O O O O O O O O Si O O O O Si Si O Si Si Si Si O O O O O O O O O Si O O O Si Si O O O Si O Si Si Si Si O O Si O O O O O O O Si Si O O Si Si O Si O O O O O O O Hf O O O O O O Hf Hf Hf Hf Hf Hf Hf O O Hf Hf Hf Hf Hf Hf Hf Hf Hf Hf O O O O O Hf O O O Hf O O Hf O O O O O O O O O O O O O Hf O O Hf O O O O O Hf O O O O O O O O O O Ti Ti O O O O O O O O O Ti O Sn Ti O Sn O Sn O O Sn Sn Sn Ti O Ti O O O O", "tags": "000001100110010111111111100010001000000110111110011101001001010011111110221112121112121112222121111112212212211121221112221222122211222211122112111111111111111111111111111111111111", "positions_angstrom": [[9.438, 1.567, 7.633], [3.667, 6.087, 7.793], [10.252, 8.343, 6.013], [7.912, 2.169, 7.786], [0.241, 3.894, 8.914], [4.162, 6.177, 14.942], [10.329, 4.669, 15.344], [0.986, 3.529, 7.541], [6.335, 0.138, 7.548], [7.273, 5.363, 11.134], [5.095, 1.251, 11.858], [3.45, 8.221, 9.316], [4.907, 9.695, 5.656], [1.263, 1.785, 11.332], [9.073, 8.654, 8.512], [0.841, 5.815, 10.943], [0.283, 6.994, 11.948], [9.218, 3.03, 17.971], [8.216, 4.188, 13.421], [4.304, 5.504, 19.347], [4.894, 9.483, 13.284], [6.449, 6.678, 10.812], [0.026, 3.053, 15.098], [7.85, 7.811, 14.818], [10.27, 5.013, 9.984], [6.342, 1.71, 7.903], [2.511, 9.424, 8.726], [1.383, 8.343, 6.216], [7.205, 2.821, 11.416], [2.467, 2.821, 7.664], [5.47, 8.047, 7.596], [5.261, 2.635, 7.087], [5.565, 3.623, 13.722], [9.355, 0.16, 6.853], [1.267, 4.969, 6.867], [10.402, 2.577, 6.777], [9.43, 6.233, 9.253], [3.481, 10.419, 6.068], [10.253, 1.352, 9.027], [1.632, 10.208, 9.85], [5.307, 6.395, 9.724], [2.72, 5.62, 6.546], [4.345, 4.09, 12.804], [9.46, 4.074, 11.024], [5.808, 1.937, 9.429], [5.85, 7.191, 12.205], [1.974, 2.042, 12.768], [7.583, 8.795, 6.268], [6.082, 9.27, 6.732], [5.697, 2.457, 10.945], [4.526, 0.553, 13.221], [8.987, 7.691, 9.763], [2.229, 6.995, 5.782], [9.735, 0.149, 11.332], [9.071, 9.065, 6.924], [2.196, 9.582, 5.498], [3.984, 5.544, 13.446], [1.453, 8.596, 7.822], [3.56, 4.339, 5.88], [7.44, 7.769, 10.175], [3.37, 10.364, 7.708], [9.976, 8.035, 10.992], [4.518, 7.212, 8.605], [3.714, 2.834, 6.567], [3.641, 10.324, 16.355], [1.381, 7.746, 12.838], [8.832, 10.344, 12.686], [8.06, 4.141, 11.789], [2.921, 3.325, 12.838], [0.436, 0.725, 10.387], [4.807, 3.81, 11.235], [3.457, 1.497, 5.637], [0.264, 9.78, 23.476], [3.768, 2.006, 23.684], [10.333, 7.416, 15.414], [0.341, 3.477, 19.739], [5.383, 3.23, 21.705], [7.267, 0.534, 25.065], [2.003, 3.41, 21.849], [7.263, 9.78, 23.478], [5.144, 0.32, 18.334], [5.595, 5.825, 21.462], [10.388, 0.858, 20.438], [5.515, 6.94, 25.496], [7.419, 4.862, 21.316], [3.766, 0.532, 25.063], [8.941, 2.244, 19.995], [7.141, 9.792, 21.406], [1.754, 0.808, 16.637], [2.015, 8.371, 23.96], [9.016, 3.124, 23.98], [9.014, 4.498, 25.449], [2.016, 1.684, 25.5], [5.022, 1.434, 16.593], [5.515, 8.37, 23.96], [0.342, 9.549, 21.278], [1.797, 1.927, 20.171], [5.91, 1.88, 19.764], [5.609, 7.109, 19.875], [3.891, 4.474, 21.208], [3.749, 9.617, 21.414], [7.264, 5.79, 25.075], [3.764, 5.791, 25.074], [7.345, 6.072, 19.418], [9.014, 6.939, 25.495], [5.514, 9.745, 25.427], [7.284, 3.483, 19.95], [2.013, 4.498, 25.449], [5.516, 3.122, 23.981], [5.552, 7.646, 17.72], [1.821, 5.834, 20.689], [8.4, 7.865, 17.435], [0.265, 5.79, 25.073], [3.463, 3.04, 19.747], [3.763, 4.53, 23.495], [0.266, 0.534, 25.063], [1.973, 0.783, 18.557], [10.134, 5.888, 18.42], [7.64, 1.19, 18.73], [0.264, 4.532, 23.494], [5.515, 4.499, 25.449], [7.266, 4.532, 23.494], [5.527, 8.471, 21.848], [0.265, 2.009, 23.685], [9.018, 9.743, 25.428], [2.014, 6.94, 25.494], [4.028, 8.479, 19.766], [3.765, 7.254, 23.678], [0.264, 7.253, 23.677], [9.015, 8.369, 23.96], [1.99, 8.487, 21.849], [9.01, 8.966, 21.871], [2.017, 3.123, 23.98], [9.016, 1.682, 25.502], [7.265, 7.253, 23.677], [7.267, 2.008, 23.686], [6.8, 2.412, 16.112], [5.226, 0.4, 21.01], [0.262, 4.76, 21.436], [5.518, 1.683, 25.502], [2.016, 9.745, 25.429], [9.097, 2.328, 15.182], [7.636, 1.147, 21.115], [3.76, 9.779, 23.475], [0.824, 2.376, 13.881], [0.808, 2.715, 16.496], [9.795, 9.762, 13.851], [2.887, 7.146, 15.181], [5.268, 1.197, 14.507], [0.12, 4.204, 17.826], [1.462, 8.099, 14.655], [9.106, 3.399, 21.812], [10.492, 8.155, 19.724], [1.918, 4.917, 17.931], [3.292, 2.414, 16.632], [7.63, 9.223, 12.505], [9.668, 6.337, 12.981], [8.006, 1.139, 13.116], [2.23, 0.445, 21.366], [4.388, 5.166, 16.18], [6.331, 8.383, 13.428], [2.312, 8.081, 17.771], [7.148, 2.53, 14.163], [6.891, 7.085, 16.317], [10.129, 0.211, 16.876], [9.239, 9.22, 15.709], [7.323, 8.508, 19.852], [8.412, 1.414, 16.893], [7.585, 10.281, 16.044], [5.488, 7.19, 14.957], [4.089, 9.071, 17.824], [3.805, 4.148, 17.806], [1.471, 6.808, 18.97], [9.148, 5.999, 14.689], [1.43, 9.694, 15.368], [8.693, 7.347, 19.153], [7.741, 5.579, 15.97], [2.894, 0.769, 13.232], [9.17, 5.938, 21.203], [5.379, 2.928, 18.08]]}, "structure_after_r2SCAN": {"cell_angstrom": [10.5, 10.5, 31.0], "elements": "Si O O O O Si O Si O O O O O O O O Si O O O O Si Si O Si Si Si Si O O O O O O O O O Si O O O Si Si O O O Si O Si Si Si Si O O Si O O O O O O O Si Si O O Si Si O Si O O O O O O O Hf O O O O O O Hf Hf Hf Hf Hf Hf Hf O O Hf Hf Hf Hf Hf Hf Hf Hf Hf Hf O O O O O Hf O O O Hf O O Hf O O O O O O O O O O O O O Hf O O Hf O O O O O Hf O O O O O O O O O O Ti Ti O O O O O O O O O Ti O Sn Ti O Sn O Sn O O Sn Sn Sn Ti O Ti O O O O", "tags": "000001100110010111111111100010001000000110111110011101001001010011111110221112121112121112222121111112212212211121221112221222122211222211122112111111111111111111111111111111111111", "positions_angstrom": [[9.438, 1.567, 7.633], [3.667, 6.087, 7.793], [10.252, 8.343, 6.013], [7.912, 2.169, 7.786], [0.241, 3.894, 8.914], [4.3, 5.963, 14.967], [10.632, 4.546, 14.587], [0.986, 3.529, 7.541], [6.335, 0.138, 7.548], [7.24, 5.176, 10.847], [5.209, 1.02, 11.81], [3.45, 8.221, 9.316], [4.907, 9.695, 5.656], [1.218, 1.678, 11.409], [9.073, 8.654, 8.512], [0.886, 5.763, 10.892], [0.347, 6.967, 11.866], [9.407, 2.701, 17.985], [8.123, 4.233, 13.314], [4.544, 5.136, 19.286], [4.866, 9.193, 13.179], [6.524, 6.593, 10.771], [0.177, 2.973, 14.973], [7.915, 7.695, 14.756], [10.271, 5.002, 9.969], [6.342, 1.71, 7.903], [2.511, 9.424, 8.726], [1.383, 8.343, 6.216], [7.208, 2.705, 11.455], [2.467, 2.821, 7.664], [5.47, 8.047, 7.596], [5.261, 2.635, 7.087], [5.506, 3.338, 13.759], [9.355, 0.16, 6.853], [1.267, 4.969, 6.867], [10.402, 2.577, 6.777], [9.43, 6.233, 9.253], [3.481, 10.419, 6.068], [10.253, 1.352, 9.027], [1.639, 10.208, 9.845], [5.309, 6.442, 9.749], [2.72, 5.62, 6.546], [4.317, 3.891, 12.845], [9.484, 4.033, 11.012], [5.813, 1.892, 9.424], [6.069, 6.926, 12.273], [2.03, 1.809, 12.797], [7.583, 8.795, 6.268], [6.082, 9.27, 6.732], [5.711, 2.308, 10.959], [4.628, 0.288, 13.148], [9.052, 7.702, 9.764], [2.229, 6.995, 5.782], [9.663, 0.087, 11.212], [9.071, 9.065, 6.924], [2.196, 9.582, 5.498], [4.062, 5.368, 13.467], [1.453, 8.596, 7.822], [3.56, 4.339, 5.88], [7.527, 7.732, 10.261], [3.37, 10.364, 7.708], [10.148, 8.067, 10.893], [4.518, 7.212, 8.605], [3.714, 2.834, 6.567], [3.715, 10.043, 16.321], [1.49, 7.559, 12.814], [8.862, 10.286, 12.616], [8.039, 4.077, 11.676], [2.859, 3.178, 12.927], [0.416, 0.683, 10.366], [4.761, 3.605, 11.283], [3.457, 1.497, 5.637], [0.488, 9.326, 23.416], [3.992, 1.552, 23.624], [10.411, 7.217, 15.275], [0.541, 3.118, 19.742], [5.532, 2.768, 21.624], [7.491, 0.08, 25.004], [2.218, 2.979, 21.804], [7.487, 9.326, 23.417], [5.276, -0.036, 18.248], [5.812, 5.4, 21.41], [10.6, 0.483, 20.44], [5.739, 6.487, 25.435], [7.65, 4.476, 21.276], [3.99, 0.078, 25.003], [9.136, 1.839, 19.949], [7.362, 9.364, 21.349], [1.879, 0.67, 16.362], [2.239, 7.917, 23.9], [9.24, 2.67, 23.92], [9.238, 4.044, 25.389], [2.24, 1.23, 25.44], [5.15, 1.115, 16.509], [5.739, 7.917, 23.9], [0.561, 9.147, 21.22], [1.987, 1.554, 20.079], [6.118, 1.46, 19.697], [5.833, 6.711, 19.813], [4.102, 4.065, 21.148], [3.987, 9.171, 21.348], [7.488, 5.336, 25.014], [3.988, 5.337, 25.014], [7.587, 5.703, 19.391], [9.238, 6.486, 25.435], [5.738, 9.291, 25.367], [7.475, 3.09, 19.934], [2.237, 4.044, 25.389], [5.74, 2.669, 23.921], [5.746, 7.334, 17.646], [2.035, 5.452, 20.661], [8.571, 7.539, 17.381], [0.489, 5.336, 25.013], [3.585, 2.735, 19.642], [3.987, 4.077, 23.435], [0.49, 0.08, 25.003], [1.947, 0.751, 18.3], [10.335, 5.549, 18.405], [7.824, 0.86, 18.62], [0.488, 4.078, 23.433], [5.739, 4.045, 25.388], [7.49, 4.078, 23.434], [5.76, 8.018, 21.78], [0.489, 1.555, 23.624], [9.242, 9.289, 25.368], [2.238, 6.486, 25.433], [4.247, 8.074, 19.684], [3.989, 6.8, 23.618], [0.488, 6.8, 23.616], [9.239, 7.916, 23.9], [2.206, 8.069, 21.799], [9.233, 8.536, 21.814], [2.241, 2.669, 23.92], [9.24, 1.229, 25.442], [7.489, 6.8, 23.617], [7.491, 1.554, 23.625], [6.882, 2.174, 16.033], [5.463, -0.049, 20.936], [0.484, 4.383, 21.421], [5.742, 1.229, 25.442], [2.24, 9.291, 25.368], [9.167, 2.474, 15.195], [7.846, 0.715, 21.018], [3.984, 9.325, 23.415], [0.995, 1.866, 14.084], [0.933, 2.794, 16.409], [9.891, 9.606, 13.659], [3.012, 6.888, 15.279], [5.402, 0.852, 14.45], [0.357, 3.836, 17.954], [1.603, 7.808, 14.629], [9.329, 2.979, 21.762], [10.7, 7.798, 19.669], [2.141, 4.65, 17.927], [3.464, 2.18, 16.449], [7.576, 9.262, 12.52], [9.585, 6.394, 12.756], [8.263, 1.162, 13.157], [2.494, -0.03, 21.1], [4.592, 4.924, 16.166], [6.398, 8.228, 13.424], [2.434, 7.83, 17.79], [7.234, 2.485, 14.112], [7.083, 6.856, 16.228], [10.296, 0.136, 16.59], [9.417, 9.059, 15.502], [7.524, 8.151, 19.764], [8.55, 1.249, 16.774], [7.772, 10.075, 15.971], [5.594, 7.0, 14.945], [4.244, 8.726, 17.739], [4.003, 3.835, 17.739], [1.69, 6.464, 18.948], [9.248, 5.754, 14.42], [1.528, 9.434, 15.254], [8.895, 7.008, 19.056], [7.955, 5.364, 15.791], [3.012, 0.567, 13.148], [9.394, 5.536, 21.234], [5.52, 2.546, 18.048]]}, "run_times": ["melt and quench of 2 cells with the learned potential PET-MAD, 64 runs (180 atoms): 2,502 to 6,397 s each on 4 vCPUs (AMD EPYC, Intel Xeon).", "r²SCAN relaxation, 127 runs (180 atoms): 124 to 801 s each on 16 vCPUs (AMD EPYC, Intel Xeon).", "HSE06 single point, 4 runs (180 atoms): 538 to 1,555 s each on 16 vCPUs (AMD EPYC, Intel Xeon)."]}